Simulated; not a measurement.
{"formula": "Cs2VH4F10", "space_group": "P2_1/c", "property": "band gap", "method": {"name": "HSE06, without phonons or spin–orbit coupling", "program": "dft", "known_error": "In our tests on 44 magnetic insulators of 3d metals, HSE06 missed the measured gap, mostly an edge of absorption, by 0.7 eV on average, and was usually too wide."}, "notes": ["Excitations within a partly filled d shell can absorb light far below this gap.", "Coordinates of k are in the reciprocal axes of the conventional cell.", "The remaining notes are on the crystal's structure and ground state.", "r²SCAN+U can choose the wrong magnetic order, or give one to a crystal that really has none.", "A U can give moments to a compound with one d electron that really has none, as it does the metal SrVO₃, and VO₂, whose ions really pair."], "caution": "The crystal's structure or ground state is in some doubt; see the notes after the results.", "values": {"band_gap_eV": 3.56, "gap_type": "direct", "valence_top_at": "Γ", "conduction_bottom_at": "Γ", "least_direct_gap_eV": 3.56, "sizes_of_the_largest_moments_within_atomic_spheres_μB": {"V": 0.77}}, "structure": {"cell": {"a": 7.626, "b": 7.054, "c": 10.404, "beta": 116.34}, "sites": [["Cs", "4e", 0.3618, 0.2188, 0.8336], ["V", "2a", 0, 0, 0], ["H", "4e", 0.1765, 0.5989, 1.0017], ["H", "4e", 0.2221, 0.7049, 0.7695], ["F", "4e", 0.0252, 0.7497, 0.4485], ["F", "4e", 0.051, 0.5809, 0.6861], ["F", "4e", 0.257, 0.0365, 0.0599], ["F", "4e", 0.2811, 0.5073, 0.0362], ["F", "4e", 0.3422, 0.7253, 0.3202]], "relaxed_in": "r²SCAN+U (U = 1 eV on V)", "starting_structure": "a guess, made by putting other elements into another crystal's structure, and relaxing or resizing it with learned potentials"}, "ground_state": {"method": "r²SCAN+U", "program": "dft", "energy_above_hull_meV_per_atom": 0, "band_gap_eV": 1.61, "magnetic_order": "ferromagnetic", "kind_of_order_is_decided_in_this_method": false}, "notes_on_the_results": {"notes": ["Both edges belong to the majority spin.", "The conduction bands are as low at the zone-boundary point k = (0.5, 0, 0), to within 0.01 eV.", "The remaining notes are on the crystal's structure and ground state.", "The magnetic order is undecided, since the lowest states are too close to rank with confidence."]}, "run_times": {"this_property": ["HSE06 single point with band energies (34 atoms, 18 k-points, bands at 7 k-points, spin-polarised): 94 s on 16 vCPUs (Intel Xeon)."]}}